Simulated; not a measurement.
{"formula": "Cu2CdSiSeS3", "space_group": "Cm", "property": "Pockels effect", "method": {"name": "r²SCAN perturbation theory for χ⁽²⁾, the Raman tensors, the Born charges and the vibrations at Γ, in a clamped cell at 0 K and at low optical frequency", "program": "The DFT code, with our own scripts for combining those by Veithen, Gonze and Ghosez's formula", "known_error": "In our tests on three crystals whose gaps in r²SCAN are under 1.5 eV, CdSe's r was 0.9 times the measured one, GaAs's 1.4 times, and CuCl's had the wrong sign."}, "notes": ["r is in Voigt's notation, with x along a, y along b and z normal to both. Symmetry gives the entries that aren't listed, and all change sign in the inverted crystal.", "Each largest value is over all polarisations of the light and directions of the field. The field's sense, which isn't given, is the one that makes r positive, and its parts' signs follow that.", "A field E changes the refractive index n by −n³rE/2.", "Copper's filled 3d levels lie too high in r²SCAN, which often makes the gap far too narrow, so the electrons' response may be several times too large.", "The electrons' and the ions' parts are given for the six largest entries only.", "The remaining notes are on the crystal's structure and ground state.", "r²SCAN puts Cu's and Ag's filled d levels too high, so such a compound's gap is typically 0.6 to 1.1 eV too narrow, and can close."], "values": {"largest_r_pm_per_V": 2.55, "largest_n3r_pm_per_V": 50.5, "largest_n3r_over_the_permittivity_along_the_field_pm_per_V": 5.05, "of_the_largest_r": {"light_polarised": "at θ = 51° from z and φ = 0° from x", "field": "at θ = 59° from z and φ = 0° from x", "electrons_part_pm_per_V": 1.72, "ions_part_pm_per_V": 0.84, "clamped_permittivity_along_the_field": 10.1, "vibrations_that_give_most": [{"frequency_cm-1": 266, "part_pm_per_V": 0.98, "kinetic_energy": "72% on S, 14% on Se and 13% on Cu"}, {"frequency_cm-1": 338, "part_pm_per_V": -0.36, "kinetic_energy": "68% on S, 20% on Si and 11% on Se"}]}, "r_pm_per_V": {"r51": -1.83, "r13": -1.44, "r42": 1.31, "r23": 0.78, "r11": -0.5, "r33": -0.42, "r53": -0.27, "r31": -0.26, "r62": -0.09, "r21": -0.05}, "electrons_parts_pm_per_V": {"r51": -1.05, "r13": -1.05, "r42": 0.22, "r23": 0.23, "r11": -0.38, "r33": -0.63}, "ions_parts_pm_per_V": {"r51": -0.78, "r13": -0.39, "r42": 1.08, "r23": 0.56, "r11": -0.12, "r33": 0.21}, "refractive_indices_for_light_polarised": {"along b": 2.656, "at θ = 35° from z and φ = 180° from x": 2.667, "at θ = 55° from z and φ = 0° from x": 2.705}}, "structure": {"cell": {"a": 7.823, "b": 7.805, "c": 6.473, "beta": 126.49}, "sites": [["Cu", "4b", 0, 0.2357, 0], ["Cd", "2a", 0.4908, 0, 0.4784], ["Si", "2a", 0.9813, 0, 0.4806], ["Se", "2a", 0.3443, 0, 0.7537], ["S", "2a", 0.8945, 0, 0.7394], ["S", "4b", 0.3595, 0.2823, 0.2265]], "relaxed_in": "r²SCAN", "starting_structure": "a calculated one from the Open Quantum Materials Database"}, "ground_state": {"method": "r²SCAN", "program": "dft", "energy_above_hull_meV_per_atom": 14, "magnetic_order": "none"}, "notes_on_the_results": {"notes": ["The electrons' response keeps r²SCAN's own gap, which is about 1.2 eV on its k-mesh, though a mesh can miss the band edges. The cell is clamped, as above its acoustic resonances, so the part that a piezoelectric strain adds is left out.", "The product n³r is largest for about the same light and field as r.", "The ratio of n³r to the clamped permittivity along the field is largest for about the same light and field as r."]}, "run_times": {"this_property": ["r²SCAN DFPT Raman tensors and χ⁽²⁾ with their ground state (8 atoms, 4×4×4 k-mesh, 900-point k-mesh for the density and further k-points of its own for the field's response): 12 min on 16 vCPUs (AMD EPYC).", "r²SCAN DFPT Γ-point phonons, permittivity and Born charges with their ground state (8 atoms, 128 k-points, further k-points of its own for the field's response): 3.9 min on 16 vCPUs (Intel Xeon).", "Together these used 4.1 vCPU-hours."]}}